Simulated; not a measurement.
{"property": "adsorption energy", "adsorbate": "Sn(NMe2)4", "adsorbate_name": "tetrakis(dimethylamido)tin", "adsorbate_formula": "C8H24N4Sn", "surface": "bare NiSi(010), in the setting Pnma, whose b is the shortest axis", "series": ["Adsorption of the compounds M(NMe2)4 on bare NiSi(010), in the setting Pnma, whose b is the shortest axis, changing the central atom M", "Adsorption of Sn(NMe2)4 on bare silicides and aluminides, changing the compound"], "definition": "The energy of the slab with one adsorbate, less those of the relaxed clean slab and the free adsorbate, so that a negative one means binding. It has no zero-point, thermal or spin–orbit term.", "method": "Plane-wave PAW DFT, with a dipole correction and Gaussian smearing of 0.2 eV, extrapolated to none. r²SCAN+rVV10 relaxed the slabs at a cutoff of 570 eV with a shifted 2×2 mesh. rev-vdW-DF2 and vdW-DF2 each relaxed the lowest structure and its references again, with no search of its own (so a looser form may be lower in it) and with the slab scaled to its own lattice, at 510 eV (570 for vdW-DF2). The free adsorbate is in a box, at Γ with 0.01 eV of smearing, relaxed from a conformer that the learned potential OrbMol chose. The DFT code's cutoffs are the middle of a smooth edge, and its single points have its search for lower electronic states. The slab's runs have no spin.", "slab": "The slab was cut from the bulk crystal, with 5 atomic layers. The lowest 2 are held at the bulk's places. Its pattern was then repeated in a wider cell. Its cell has 80 Ni and 80 Si, and one adsorbate on one side, which is 0.44 per nm².", "search": "The learned potential PET-MAD with D3 and another learned potential proposed poses from 240 starts and 48 further moves. DFT took a few steps in 13 trials, and went on to relax 4. The search was for the whole molecule, and didn't look for its reactions, whose products may lie much lower. Starts were put in contact, so a barrier may lie between the gas and a structure here.", "known_errors": "This sort of face wasn't checked against measurements. On others r²SCAN+rVV10 mostly bound small adsorbates too strongly, with mean errors of 23% for atoms, radicals and CO on bare metals, 31% for other molecules there and 41% on bare conducting compounds. Against the RPA on its own structures, on Cu, Ru, Mo and TiN, r²SCAN+rVV10 bound molecules more strongly by 0.42 eV on average (44%, in 38 cases), and atoms and radicals by 0.45 eV (12%, in 17). rev-vdW-DF2 did so by 21% and 13%. In 70 random cases, two searches that were at least as thorough as this one differed by over 0.05 eV in five (by up to 1.2 eV, or about 50%), and in a sixth only one of them found a minimum with the molecule whole. So a lower structure is missed in a few per cent or more. In 25 cases, 1.3 to 2 times the area moved the energy by 0.02 eV on average (1%), and 0.19 at most. On ten metallic faces two more held layers moved CO's and O's energies by 0.06 eV on average (2%), and by 0.13 at most.", "notes": ["This five-layer slab takes a (1×2) distortion of up to 0.5 Å, which is calculated and not a measured one, and an adsorbate can change it.", "The energies here count from a higher, metastable form."], "adsorption_energy_eV": {"r²SCAN+rVV10": -2.73, "rev-vdW-DF2": -2.43, "vdW-DF2": -1.26}, "agreement": "The 3 functionals agree on the sign. They span 1.47 eV, or 54% of r²SCAN+rVV10's value.", "lower_product_from_another_start": {"about": "So in r²SCAN+rVV10 the whole adsorbate is at best metastable. The barrier to this wasn't calculated and may be high, and other products may lie lower.", "binding": "It is split into C6H18N3Sn (bonded to the surface's Ni and Si) and C2H6N (bonded to the surface's Si). Within the adsorbate 1 Sn–N bond opened. Within the slab 8 Ni–Si bonds opened and 8 Ni–Si bonds formed.", "energy_from_the_same_zero_eV": {"r²SCAN+rVV10": -5.66, "rev-vdW-DF2": -5.2, "vdW-DF2": null}, "why_null": {"vdW-DF2": "It didn't keep this form in that functional. It is split into C4H12N2Sn (bonded to the surface's Ni and Si) and 2 × C2H6N (bonded to the surface's Si). Within the adsorbate 2 Sn–N bonds opened."}}, "log10_of_the_desorption_rate_per_s": {"about": "Only an estimate, which takes the binding energy for the barrier. Its prefactor of 1e16 per second is assumed, and could be off by two or three powers of ten. Each 0.1 eV of error in the energy is about another, and r²SCAN+rVV10 mostly binds too strongly, so the true rate is probably higher, and may lie outside the range. A reaction may come first.", "150 °C": {"r²SCAN+rVV10": -17, "range_over_the_functionals": [-17, 1]}, "300 °C": {"r²SCAN+rVV10": -8, "range_over_the_functionals": [-8, 5]}}, "in_r²SCAN+rVV10": {"geometry": {"about": "A bond here is a distance within 0.4 Å of the sum of two covalent radii, or 0.3 Å with H.", "binding": "2 of its N are each bonded to 1 Ni of the surface; its Sn is bonded to 1 Ni and 1 Si of the surface.", "bonds_to_the_surface": {"adsorbate N (which had bonds to 2 C and 1 Sn) to surface Ni": {"ang": [2.01, 2.01], "bond_index_ICOBI": [0.31, 0.31]}, "adsorbate Sn (which had bonds to 4 N) to surface Si": {"ang": [2.7], "bond_index_ICOBI": [0.61]}, "adsorbate Sn (which had bonds to 4 N) to surface Ni": {"ang": [2.9], "bond_index_ICOBI": [0.14]}}, "height_of_its_lowest_N_over_the_outermost_Ni_and_Si_ang": 2.18, "its_most_changed_bonds_free_and_adsorbed_ang": {"Sn–N": [[2.033, 2.368], [2.033, 2.354], [2.033, 2.066], [2.033, 2.057]], "C–N": [[1.451, 1.471], [1.451, 1.465], [1.451, 1.46], [1.45, 1.442]], "C–H": [[1.091, 1.101], [1.102, 1.092], [1.102, 1.092], [1.098, 1.09]]}, "largest_move_in_the_slab_but_for_H_ang": {"Ni": 0.29}, "shortest_distance_to_its_periodic_images_ang": 8.32}, "parts_of_the_energy_eV": {"straining_the_slab": 0.4, "straining_the_adsorbate": 2.22, "joining_the_two_in_those_shapes": -5.35}, "rVV10's_term_within_the_whole_eV": -1.04, "bader_charges_e": {"net_on_the_adsorbate's_atoms": -0.28, "at_its_closest_bonds_before_and_after": {"adsorbate N (which had bonds to 2 C and 1 Sn)": [-1.23, -1.12], "surface Si": [0.27, 0.14], "adsorbate Sn (which had bonds to 4 N)": [2.14, 1.74], "surface Ni": [-0.53, -0.15]}}, "dipole_of_the_free_adsorbate_debye": 0.0, "work_function_clean_and_covered_eV": [4.8, 4.41], "d_band_centre_of_the_clean_site_from_the_fermi_level_eV": {"Ni": -1.97}, "structure": {"about": "In Å, from the slab's nearest atom, with z along the outward normal.", "cell_ang": [[15.057, 0.0, 0.0], [-1.294, 15.001, 0.0], [0.0, 0.0, 31.0]], "adsorbate": ["Sn 1.44 2.34 2.28", "C 3.19 -0.04 3.21", "N 2.48 1.15 3.60", "C 3.03 1.71 4.81", "H 4.27 0.13 3.03", "H 2.79 -0.47 2.29", "H 3.11 -0.81 4.00", "H 2.63 2.70 5.02", "H 4.13 1.79 4.78", "H 2.79 1.07 5.67", "C 2.69 5.28 2.29", "N 3.14 3.94 1.95", "C 4.37 3.67 2.70", "H 2.52 5.39 3.37", "H 1.77 5.53 1.77", "H 3.45 6.03 1.99", "H 5.19 4.33 2.36", "H 4.22 3.86 3.77", "H 4.69 2.64 2.56", "C -0.05 2.89 4.92", "N 0.37 3.45 3.66", "C -0.49 4.53 3.24", "H -1.14 2.72 4.96", "H 0.45 1.95 5.13", "H 0.18 3.58 5.75", "H -1.56 4.24 3.23", "H -0.25 4.86 2.22", "H -0.40 5.40 3.90", "C -0.09 -0.51 2.77", "N -0.18 0.66 1.89", "C -1.43 1.34 2.20", "H 0.80 -1.11 2.55", "H -0.97 -1.16 2.63", "H -0.04 -0.21 3.82", "H -1.50 1.60 3.26", "H -2.30 0.71 1.95", "H -1.51 2.27 1.62"], "nearest_atoms_of_the_slab": ["Ni 0.00 0.00 0.00", "Ni 3.41 3.64 -0.02", "Si -2.64 3.50 -0.33", "Si -2.19 -0.30 -0.42", "Si 1.10 3.42 -0.17", "Si 2.10 -1.01 -0.36", "Si 0.80 7.22 -0.29", "Si 4.61 7.16 -0.37", "Ni 5.63 5.07 -0.39", "Ni 2.22 1.29 -0.31", "Si 5.53 2.75 -0.36", "Si 4.50 0.23 -0.31", "Ni -1.30 -2.43 -0.40", "Ni -2.04 1.64 -1.68", "Ni 1.37 5.35 -1.61", "Ni -2.55 5.72 -0.24", "Si 3.65 5.26 -1.62", "Si 0.28 1.62 -1.66", "Ni -0.73 3.85 -1.64", "Si 1.05 -3.55 -0.30", "Si 7.94 3.97 -0.31", "Ni 3.35 -3.21 -0.39"]}}, "as_the_other_functionals_relaxed_it": {"rev-vdW-DF2": {"lattice_longer_by_percent": 0.9, "bond_from_its_N_to_Ni_ang": 2.02}, "vdW-DF2": {"lattice_longer_by_percent": 4.0, "binding": "2 of its N are each bonded to 1 Ni of the surface; its Sn is bonded to 1 Ni of the surface.", "bond_from_its_N_to_Ni_ang": 2.09, "clean_slab's_largest_move_from_r²SCAN+rVV10's_scaled_one_ang": 0.5}}, "orbital_levels_from_the_vacuum_eV": {"about": "An empty level within 1.2 eV of the vacuum is left out.", "r²SCAN+rVV10": {"free_adsorbate": {"highest_filled": -4.72}}}, "runs_below": "They are those on the slab with its adsorbate, and any that ran out of memory. The references' had like inputs, and are left out with their warnings. The first steps were stopped after six on purpose, which the DFT code can call a failure.", "run_times": ["run in the DFT code that needed more memory: 44 s on 8 vCPUs (AMD EPYC).", "relaxations with a learned potential, and not DFT (197 atoms): 40 s on one shared H100.", "search for poses with the learned potential PET-MAD-S 1.6.0 and D3 (197 atoms): 2,421 s on 16 vCPUs (Intel Xeon).", "r²SCAN+rVV10 first steps from several poses in the DFT code, 4 runs (197 atoms): 1,737 to 2,739 s each on 16 vCPUs (AMD EPYC, Intel Xeon).", "r²SCAN+rVV10 relaxation, 4 runs (197 atoms): 1,209 to 2,029 s each on 16 vCPUs (AMD EPYC, Intel Xeon).", "r²SCAN+rVV10 single point, 2 runs (197 atoms): 428 to 2,620 s each on 16 vCPUs (AMD EPYC).", "rev-vdW-DF2 relaxation, 2 runs (197 atoms): 917 to 1,164 s each on 16 vCPUs (Intel Xeon).", "rev-vdW-DF2 single point, 2 runs (197 atoms): 129 to 170 s each on 16 vCPUs (AMD EPYC, Intel Xeon).", "vdW-DF2 relaxation, 2 runs (197 atoms): 1,695 to 3,266 s each on 16 vCPUs (AMD EPYC, Intel Xeon).", "vdW-DF2 single point, 2 runs (197 atoms): 169 to 193 s each on 16 vCPUs (AMD EPYC, Intel Xeon)."]}